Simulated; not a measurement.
{"formula": "BaTe2", "space_group": "Pnma", "property": "Bader charges", "method": {"name": "r²SCAN+rVV10, with Bader's analysis of the density", "program": "our DFT code", "known_error": "In our tests on over 100 crystals, our DFT code's and VASP's mean charges of an element differed by 0.01 e in the median, and by about 0.3 e at most, in perchlorates, where our DFT code's match a calculation with all the electrons."}, "notes": ["Sites are numbered by element in the order of the structure's list, and are given only where an element's atoms differ by 0.05 e or more.", "A Bader charge is not an oxidation state: in a salt it's usually smaller, and in an alloy it also counts how the atoms share the space.", "Our own script averages the atoms' charges, and gives any maximum of the density on a bond between two like atoms of a non-metal or metalloid to those atoms.", "The values leave out spin–orbit coupling.", "The remaining notes are on the crystal's structure and ground state.", "Without spin–orbit coupling, a narrow gap in r²SCAN+rVV10 of a compound of Sb, Te, Hg or Tl can be too wide as well as too narrow.", "With spin–orbit coupling a gap in r²SCAN+rVV10 is usually too narrow, so it needn't be nearer the real one than the gap without."], "caution": "The crystal's structure or ground state is in some doubt; see the notes after the results.", "structure": {"cell": {"a": 8.28, "b": 4.543, "c": 11.625}, "sites": [["Ba", "4c", 0.1851, 0.25, 0.1484], ["Te", "4c", 0.1018, 0.25, 0.455], ["Te", "4c", 0.1359, 0.25, 0.8416]], "relaxed_in": "r²SCAN+rVV10", "starting_structure": "a calculated one from the Alexandria database"}, "values": {"mean_charges_e": {"Ba": 1.37, "Te": -0.68}, "charges_of_unlike_sites_e": {"Te1": -0.31, "Te2": -1.06}, "mean_basin_volumes_Å3": {"Ba": 27.7, "Te": 40.8}}, "ground_state": {"method": "r²SCAN+rVV10", "program": "our DFT code", "energy_above_hull_meV_per_atom": 6, "magnetic_order": "none"}, "notes_on_the_results": {"notes": ["The remaining notes are on the crystal's structure and ground state.", "The crystal lies 6 meV per atom above another structure of this formula, one from the Materials Project in space group I4/mcm."]}, "run_times": {"this_property": ["Our DFT code, r²SCAN+rVV10 single point with Bader charges (12 atoms, 96 k-points): 33 s on 4 vCPUs (AMD EPYC)."]}}